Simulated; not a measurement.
{"material": "amorphous SiO₂/largely crystalline HfO₂ with an oxide layer of 50% Bi and 50% Sc, at 3.6×10¹⁴ cations/cm²", "family": "thinner and thicker dipole layers between amorphous silica and largely crystalline hafnia", "design": {"dopant": "Sc", "codopant": "Bi", "share": 50, "cations": 4}, "added_cations_1e14_per_cm2": {"Bi": 1.81, "Sc": 1.81}, "method": "Learned potentials made this structure. NEP89 quenched the two films, and PET-MAD relaxed them, and then, with every mass set to 25 u, melted the middle of the stack at 5000 K, held it at 3200 K for 4.5 ps, cooled it to 1400 K in 9 ps and then to 100 K, and relaxed it. r²SCAN at 500 eV (PAW, Γ point, dipole correction) then relaxed it for up to 12 steps, towards 0.12 eV/Å. Atoms tagged 0 stayed where the potentials put them, and those tagged 2 moved as one body. The undoped stacks' and crystalline oxides' values were calculated beforehand in the DFT code, with the same PAW files. A threshold shift is the vacuum step of a blank, which is the same stack with a layer of HfO₂, less this stack's. The blank's layer has as many cations as this one. What HSE06 adds to the blank is taken from a blank with eight. No cell was tested for whether bonds still join the silica to the hafnia.", "check_against_measurements": "At this dose the method failed its check. With La, Al and Y, mean shifts from the blank were 0.165 V off, where predicting no shift gives 0.166, though the three came out in the measured order. From the stack with no layer, which wasn't the check's zero, they were 0.05 V off. The measured values were interpolated or scaled from other doses, and the other elements and quantities are unchecked at this one. No measured shift was compared for Bi. Measured with Sc alone, in other stacks: −0.05 V for a whole film of its oxide, with fixed charge taken out (Adachi et al., ECS Transactions 11(4), 157, 2007).", "limits": "There is no silicon channel, gate metal or fixed charge, and the layer was put at the interface by hand. The potentials have no explicit long-range electrostatics. PET-MAD's energies favour large dipoles more than r²SCAN's do, so it probably exaggerates differences between layers. The slab's free faces can set its gap. The melt's height is fixed by an assumed volume for each oxide, which the added thickness mostly repeats.", "note": "This is one small glass. Its step scatters from glass to glass by 0.6 to 1.2 V, depending on the layer, so only the mean of many is a prediction. A state's shares are as the DFT code divides it among the atoms, and another division would give other shares.", "zero_of_the_shifts": "The blank only adds HfO₂ to HfO₂, which should shift nothing, yet its vacuum step lies 0.21 ± 0.05 V from that of the stack with no layer, for an unknown cause. So the zero of these shifts is unsure by about that much, and those from the blank were mostly more negative than the measured ones.", "threshold_shift_of_all_cells_V": {"mean": -0.332, "standard_error": 0.062, "cells": 126, "mean_from_the_stack_with_no_layer": -0.119}, "r2SCAN": {"vacuum_step_hafnia_less_silica_eV": -0.624, "slab_gap_eV": 3.628, "highest_filled_state_shares": {"O": 0.94, "Si": 0.0, "Hf": 0.06, "Bi": 0.0, "Sc": 0.0}, "lowest_empty_state_shares": {"O": 0.47, "Si": 0.04, "Hf": 0.16, "Bi": 0.33, "Sc": 0.0}, "threshold_shift_V": -1.242, "largest_force_left_eV_per_angstrom": 1.128, "dopants": {"Bi": {"effective_coordination_number": 3.01, "oxygen_bond_angstrom": 2.142, "share_of_its_oxygens_on_Si": 0.14, "share_of_its_oxygens_on_Hf": 1.0}, "Sc": {"effective_coordination_number": 5.37, "oxygen_bond_angstrom": 2.114, "share_of_its_oxygens_on_Si": 0.78, "share_of_its_oxygens_on_Hf": 0.56}}, "Si_O_Si_bridges": 42, "oxygens_on_one_Si": 12, "O_O_bonds": 0}, "structure_from_the_learned_potentials": {"cell_angstrom": [10.5, 10.5, 28.0], "elements": "O Si O O Si Si O O O O O Si O Si O Si O O Si O O O O Si Si O Si O Si O Si O O O Si Si O O Si O O O Si O Si O Si Si Si O O O Si Si O O O Si O O O O O O O Si O O O O O O O O O Hf Hf O O O O O O O O Hf O O O O O O O Hf O O O O O O Hf Hf O O O O Hf O Hf Hf O O O Hf Hf O O O O Hf O O O Hf O Hf O O O Hf Hf Hf O Hf O Hf O Hf Hf Hf Hf O O Hf Bi O Sc Sc O O Bi O O O", "tags": "1000001100100110001011011011110010101011100100010011000011100010000010102122111222221221122212122111122111111221111212211121222222222211112211111111111111", "positions_angstrom": [[6.976, 9.958, 11.916], [5.124, 1.172, 6.306], [5.323, 3.706, 8.644], [8.865, 1.651, 6.009], [7.66, 2.62, 6.528], [10.136, 1.412, 6.979], [8.232, 6.791, 13.7], [3.495, 0.442, 10.662], [8.237, 4.099, 6.276], [4.528, 6.225, 8.65], [5.961, 5.547, 14.717], [8.641, 9.618, 8.136], [7.549, 8.554, 5.285], [2.998, 1.129, 12.098], [1.873, 5.316, 11.783], [0.167, 6.698, 8.67], [8.772, 8.165, 7.434], [3.753, 8.69, 9.111], [2.805, 9.962, 9.522], [9.89, 0.076, 7.858], [8.853, 3.541, 10.243], [1.443, 0.669, 12.264], [0.75, 8.021, 7.874], [0.436, 6.082, 11.707], [0.427, 0.06, 11.151], [2.434, 0.303, 8.17], [6.79, 9.956, 10.309], [8.297, 9.672, 9.696], [2.254, 3.915, 11.036], [3.391, 4.337, 10.02], [5.025, 7.752, 8.695], [9.002, 6.321, 5.466], [2.688, 3.186, 16.961], [10.246, 2.674, 8.008], [7.356, 5.409, 13.94], [6.013, 2.256, 8.841], [9.711, 9.878, 11.955], [3.163, 4.462, 7.247], [10.15, 2.712, 9.65], [0.501, 7.224, 12.843], [1.863, 8.418, 15.297], [3.552, 1.296, 5.926], [1.809, 5.321, 6.945], [2.898, 2.772, 11.967], [9.44, 5.14, 6.494], [1.423, 5.681, 8.498], [2.34, 0.419, 6.56], [8.706, 3.893, 11.847], [8.935, 7.883, 5.826], [7.305, 10.165, 7.412], [1.354, 9.579, 10.211], [7.365, 4.57, 12.515], [4.047, 4.688, 8.639], [1.264, 8.144, 6.325], [5.156, 1.198, 7.944], [0.493, 4.634, 6.224], [6.06, 8.541, 9.767], [9.395, 9.811, 15.766], [10.234, 1.226, 10.255], [9.471, 5.82, 7.972], [0.996, 1.225, 6.155], [10.416, 8.448, 5.421], [9.866, 4.967, 12.165], [2.024, 6.709, 6.078], [6.22, 2.295, 5.816], [6.49, 9.203, 6.364], [7.465, 2.416, 8.132], [5.609, 8.139, 7.219], [10.474, 6.791, 10.286], [2.268, 9.375, 6.038], [0.961, 3.453, 10.215], [5.518, 10.246, 5.629], [4.382, 5.009, 22.665], [5.496, 5.026, 19.017], [6.866, 10.258, 20.898], [8.341, 3.258, 22.285], [9.231, 6.728, 18.605], [5.459, 6.833, 17.086], [2.725, 6.568, 16.926], [1.616, 3.255, 20.899], [4.384, 8.507, 22.662], [6.863, 3.259, 20.902], [9.589, 3.266, 20.697], [4.384, 1.508, 22.662], [2.955, 1.585, 18.907], [5.751, 5.009, 21.192], [4.342, 10.26, 20.705], [8.137, 8.514, 18.893], [0.131, 3.176, 17.16], [1.616, 6.754, 20.901], [1.942, 1.503, 22.712], [9.636, 1.51, 22.651], [6.63, 1.282, 14.288], [0.503, 5.005, 21.184], [0.035, 10.338, 16.839], [7.196, 8.509, 22.713], [1.941, 5.002, 22.714], [0.259, 1.378, 19.069], [3.044, 8.438, 18.684], [5.4, 1.487, 19.052], [7.989, 0.804, 13.018], [0.506, 8.504, 21.182], [4.338, 6.76, 20.707], [5.504, 3.468, 16.872], [0.222, 8.61, 18.956], [2.588, 10.378, 17.114], [9.241, 10.287, 18.643], [6.353, 1.112, 10.062], [6.659, 8.505, 17.426], [0.506, 1.504, 21.181], [7.197, 1.507, 22.712], [8.109, 9.863, 16.734], [5.323, 10.01, 16.841], [1.55, 1.578, 17.517], [4.303, 3.24, 18.526], [1.942, 8.506, 22.713], [0.142, 6.738, 17.21], [6.865, 6.758, 20.903], [1.619, 10.255, 20.896], [1.44, 4.871, 17.38], [0.947, 5.349, 15.299], [2.947, 4.93, 18.795], [9.635, 5.01, 22.658], [9.276, 3.189, 18.64], [9.636, 8.506, 22.653], [8.342, 6.756, 22.286], [4.336, 3.263, 20.707], [9.589, 6.759, 20.697], [7.194, 5.008, 22.715], [3.087, 3.254, 22.291], [8.342, 10.256, 22.283], [5.754, 1.507, 21.191], [9.592, 10.258, 20.697], [3.089, 10.254, 22.288], [5.506, 8.584, 19.072], [6.593, 5.129, 16.728], [9.724, 8.334, 15.2], [4.094, 6.626, 18.598], [3.088, 6.754, 22.291], [5.754, 8.508, 21.19], [4.163, 10.34, 18.577], [8.266, 1.513, 18.539], [0.165, 5.002, 19.064], [1.603, 8.51, 17.298], [4.852, 1.228, 15.254], [8.002, 6.944, 16.859], [9.436, 8.362, 13.198], [9.57, 6.284, 15.462], [9.212, 0.083, 14.385], [3.909, 0.766, 13.357], [2.532, 6.621, 14.675], [8.874, 2.467, 12.563], [8.214, 4.748, 15.227], [8.188, 4.824, 18.177]]}, "structure_after_r2SCAN": {"cell_angstrom": [10.5, 10.5, 28.0], "elements": "O Si O O Si Si O O O O O Si O Si O Si O O Si O O O O Si Si O Si O Si O Si O O O Si Si O O Si O O O Si O Si O Si Si Si O O O Si Si O O O Si O O O O O O O Si O O O O O O O O O Hf Hf O O O O O O O O Hf O O O O O O O Hf O O O O O O Hf Hf O O O O Hf O Hf Hf O O O Hf Hf O O O O Hf O O O Hf O Hf O O O Hf Hf Hf O Hf O Hf O Hf Hf Hf Hf O O Hf Bi O Sc Sc O O Bi O O O", "tags": "1000001100100110001011011011110010101011100100010011000011100010000010102122111222221221122212122111122111111221111212211121222222222211112211111111111111", "positions_angstrom": [[6.894, 9.907, 11.86], [5.124, 1.172, 6.306], [5.323, 3.706, 8.644], [8.865, 1.651, 6.009], [7.66, 2.62, 6.528], [10.136, 1.412, 6.979], [7.577, 6.892, 13.068], [3.643, 0.602, 10.448], [8.237, 4.099, 6.276], [4.528, 6.225, 8.65], [5.39, 5.516, 14.128], [8.641, 9.618, 8.136], [7.549, 8.554, 5.285], [3.264, 1.295, 11.896], [1.559, 5.378, 11.813], [0.167, 6.698, 8.67], [8.772, 8.165, 7.434], [3.753, 8.69, 9.111], [2.886, 10.003, 9.487], [9.89, 0.076, 7.858], [8.808, 3.382, 10.138], [1.809, 0.648, 12.295], [0.75, 8.021, 7.874], [0.034, 6.03, 11.712], [0.661, 0.05, 11.256], [2.434, 0.303, 8.17], [6.783, 9.945, 10.259], [8.305, 9.7, 9.704], [2.159, 4.06, 11.025], [3.331, 4.498, 10.034], [5.025, 7.752, 8.695], [9.002, 6.321, 5.466], [1.954, 3.231, 16.553], [10.246, 2.674, 8.008], [6.826, 5.491, 13.398], [6.013, 2.256, 8.841], [10.06, 9.659, 11.918], [3.163, 4.462, 7.247], [10.199, 2.661, 9.66], [-0.241, 7.104, 12.858], [1.199, 8.481, 14.891], [3.552, 1.296, 5.926], [1.809, 5.321, 6.945], [2.885, 2.904, 11.9], [9.44, 5.14, 6.494], [1.423, 5.681, 8.498], [2.34, 0.419, 6.56], [8.37, 3.798, 11.665], [8.935, 7.883, 5.826], [7.305, 10.165, 7.412], [1.538, 9.579, 10.265], [6.96, 4.564, 12.005], [4.047, 4.688, 8.639], [1.264, 8.144, 6.325], [5.156, 1.198, 7.944], [0.493, 4.634, 6.224], [6.073, 8.536, 9.733], [8.597, 9.911, 15.314], [10.447, 1.229, 10.362], [9.471, 5.82, 7.972], [0.996, 1.225, 6.155], [10.416, 8.448, 5.421], [9.571, 4.789, 12.089], [2.024, 6.709, 6.078], [6.22, 2.295, 5.816], [6.49, 9.203, 6.364], [7.465, 2.416, 8.132], [5.609, 8.139, 7.219], [10.321, 6.766, 10.252], [2.268, 9.375, 6.038], [0.928, 3.551, 10.149], [5.518, 10.246, 5.629], [3.569, 5.06, 22.198], [4.698, 5.087, 18.58], [6.054, 10.309, 20.431], [7.529, 3.309, 21.818], [8.474, 6.775, 18.068], [4.702, 6.856, 16.569], [1.983, 6.648, 16.567], [0.804, 3.306, 20.432], [3.572, 8.558, 22.195], [6.051, 3.31, 20.435], [8.776, 3.318, 20.23], [3.572, 1.559, 22.195], [2.147, 1.631, 18.489], [4.939, 5.06, 20.725], [3.529, 10.311, 20.238], [7.342, 8.552, 18.461], [-0.616, 3.227, 16.708], [0.804, 6.806, 20.434], [1.129, 1.554, 22.245], [8.824, 1.561, 22.184], [6.254, 1.881, 14.685], [-0.31, 5.056, 20.717], [-0.768, 10.498, 16.348], [6.383, 8.56, 22.246], [1.128, 5.054, 22.247], [-0.545, 1.433, 18.609], [2.248, 8.495, 18.282], [4.595, 1.558, 18.562], [6.837, 1.164, 12.96], [-0.306, 8.555, 20.715], [3.525, 6.811, 20.24], [4.766, 3.578, 16.441], [-0.59, 8.653, 18.44], [1.8, 10.414, 16.706], [8.442, 10.346, 18.182], [6.349, 1.144, 10.112], [5.902, 8.537, 16.994], [-0.306, 1.555, 20.714], [6.384, 1.558, 22.245], [7.334, 9.884, 16.307], [4.613, 10.14, 16.454], [0.769, 1.623, 17.073], [3.493, 3.327, 18.108], [1.129, 8.557, 22.246], [-0.608, 6.754, 16.669], [6.053, 6.809, 20.436], [0.806, 10.306, 20.429], [0.696, 4.907, 16.941], [0.476, 5.339, 14.87], [2.154, 4.993, 18.383], [8.822, 5.061, 22.191], [8.501, 3.228, 18.162], [8.824, 8.558, 22.186], [7.53, 6.807, 21.819], [3.524, 3.314, 20.24], [8.777, 6.81, 20.23], [6.382, 5.059, 22.248], [2.274, 3.305, 21.824], [7.53, 10.307, 21.816], [4.941, 1.558, 20.724], [8.78, 10.31, 20.23], [2.276, 10.305, 21.821], [4.7, 8.588, 18.603], [5.944, 5.236, 16.157], [8.998, 8.464, 14.746], [3.367, 6.688, 18.152], [2.276, 6.805, 21.824], [4.942, 8.559, 20.723], [3.339, 10.388, 18.154], [7.475, 1.564, 18.055], [-0.643, 5.079, 18.586], [0.849, 8.546, 16.862], [4.38, 1.598, 15.291], [7.219, 7.006, 16.394], [8.623, 8.655, 12.738], [9.172, 6.395, 14.731], [8.218, 0.113, 13.918], [4.586, 1.148, 12.866], [2.048, 6.714, 14.368], [8.201, 2.382, 12.412], [7.706, 4.92, 14.692], [7.411, 4.845, 17.65]]}, "run_times": ["melt and quench of 2 cells with the learned potential PET-MAD, 64 runs (154 atoms): 2,175 to 4,203 s each on 4 vCPUs (AMD EPYC, Intel Xeon).", "r²SCAN relaxation, 128 runs (154 atoms): 75 to 1,168 s each on 16 vCPUs (AMD EPYC, Intel Xeon).", "HSE06 single point, 4 runs (154 atoms): 345 to 671 s each on 16 vCPUs (AMD EPYC, Intel Xeon)."]}